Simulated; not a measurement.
{"formula": "HgCdTe2", "space_group": "Pmn2_1", "property": "point defect", "of": {"defect": "Te on Cd's site"}, "method": {"name": "r²SCAN+rVV10 supercell at one k-point, searched from several starting structures in PBEsol, corrected for its size, and set against HSE06's band edges", "program": "VASP 6.6.1, with our DFT code for the band edges and the permittivity, and pydefect 0.10.1 for the correction"}, "notes": ["The remaining notes are on the crystal's structure and ground state.", "The ground state's two gaps alone don't show whether spin–orbit coupling has inverted the bands.", "With spin–orbit coupling a gap in r²SCAN+rVV10 is usually too narrow, unless the bands are inverted, so it needn't be nearer the real one than the gap without."], "caution": "Some of these results are doubtful; see the notes after them.", "values": {"host_band_gap_eV": 0.72, "stable_charges": [2, 1, 0], "transition_levels": [{"charges": "+2/+1", "above_valence_band_eV": 0.07, "below_conduction_band_eV": 0.65}, {"charges": "+1/0", "above_valence_band_eV": 0.16, "below_conduction_band_eV": 0.56}], "formation_energy_with_fermi_level_at_valence_band_top_eV": {"+2": 1.04, "+1": 1.11, "0": 1.27, "-1": 2.36, "-2": 2.93}, "formation_energy_with_fermi_level_in_mid_gap_eV": 1.27, "growth_for_these_energies": {"favours_the_defect": "most", "chemical_potentials_from_elements_at_0_K_eV": {"Te": 0.0, "Cd": -1.03}, "in_equilibrium_with": ["the phases into which the crystal would decompose, in its place", "elemental Te", "solid CdTe from the Materials Project"]}, "opposite_growth": {"chemical_potentials_from_elements_at_0_K_eV": {"Te": -0.32, "Cd": -0.71}, "in_equilibrium_with": ["the phases into which the crystal would decompose, in its place", "elemental Hg", "solid CdTe from the Materials Project", "solid HgTe from the Materials Project"], "adds_to_formation_energy_eV": 0.65}, "unpaired_electrons": {"+2": 0, "+1": 1, "0": 0}, "capture_of_a_carrier": {"charge_before": 1, "captures": "electron", "zero_phonon_line_eV": 0.56, "relaxation_energy_eV": 0.54, "mean_phonon_energy_meV": 10, "huang_rhys_factor": null, "classical_barrier_to_nonradiative_capture_eV": 0.0, "emission_peak_if_radiative_eV": null, "emission_width_at_300_K_eV": null}}, "structure": {"cell": {"a": 4.604, "b": 7.965, "c": 7.568}, "sites": [["Hg", "2a", 0, 0.0829, 0], ["Cd", "2a", 0, 0.4177, 0.4997], ["Te", "2a", 0, 0.0841, 0.3739], ["Te", "2a", 0, 0.4173, 0.8729]], "relaxed_in": "r²SCAN+rVV10", "starting_structure": "a calculated one from the Alexandria database"}, "ground_state": {"method": "r²SCAN+rVV10", "program": "our DFT code", "energy_above_hull_meV_per_atom": 9, "magnetic_order": "none"}, "notes_on_the_results": {"notes": ["Charges from +4 to −2 were calculated, in a supercell of 48 atoms whose images lie 11.0 Å apart. There, at one mean-value k-point, away from Γ, VASP relaxed 29 defect structures with PBEsol, and then, with r²SCAN+rVV10, the best at each charge that the defect held. A relaxation stops, often at its first step in the second functional, once it is predicted to gain under 4 meV more in the first or 8 meV in the second, and that gain is counted. One that runs out of steps may have up to 50 meV left. The size correction (after Kumagai and Oba) uses a static permittivity of 13.5 to 14.5 by axis, from our DFT code's perturbation theory with r²SCAN. That functional gives this crystal a direct gap of only 0.34 eV, so the permittivity is a rough one, from a coarse k-mesh that avoids the points of high symmetry.", "Aligned by the mean electrostatic potential, HSE06's valence-band top lies 0.21 eV below r²SCAN+rVV10's, and its conduction-band bottom 0.21 eV above r²SCAN+rVV10's, whose gap is 0.30 eV with the supercell's settings. These values leave out spin–orbit coupling, which narrows the ground state's gap by 0.23 eV. Unless it is said below, a deep level stays put while those edges move, so its depth changes by that edge's shift.", "No negative state was found to be stable in the gap (though the crossing (0/−2) lies only 0.11 eV inside the conduction band).", "At a charge of +2, it has 4 Te at 2.89 to 3.00 Å, where Cd had 4 Te at 2.82 Å. At a charge of +1, with one unpaired electron and 78% of the atoms' spin on two Te, it has 4 Te at 2.90 to 3.37 Å, where Cd had 4 Te at 2.82 Å, and lies 0.6 Å off the site. At a charge of 0, it has 3 Te at 2.91 to 2.94 Å, where Cd had 4 Te at 2.82 Å (of which 1 Te is now 3.63 Å away), and lies 1.0 Å off the site.", "At a charge of −2 it or the atoms near it can rearrange, but the best such structure that was found misses being stable by 0.23 eV where it comes nearest: it has 2 Te at 2.77 to 3.25 Å and 1 Hg at 2.80 Å, where Cd had 4 Te at 2.82 Å (of which 2 Te are now 3.72 to 4.06 Å away), and lies 2.0 Å off the site, and one Te atom has moved 1.5 Å away from the defect's site.", "These energies put the crystal 9 meV per atom above its competing phases of other formulas, which is within the functional's error, so it is taken as level with them, which narrows the chemical potentials' range or fixes them.", "At a charge of +1 the defect can capture an electron from the conduction-band bottom, which frees 0.56 eV. The atoms then move, by 20.4 amu^½ Å in mass-weighted distance, and give 0.54 eV to phonons, so the emission peaks at 0.02 eV. Of that relaxation, 0.06 eV is the correction for the cell's size, mostly for the ions' polarisation beyond it. The motion and its forces are only those within the cell. By the forces that set off that motion, the phonons' mean energy is 10 meV, and so the Huang–Rhys factor is 52. That makes the band 0.18 eV wide at half its height in the cold, and 0.40 eV at 300 K. The two states' parabolas cross 0.00 eV up, which is the classical barrier to capture without light. Any error in HSE06's gap passes into these energies. Stiff modes rule the phonons' mean energy, and far softer ones the atoms' motion, so that Huang–Rhys factor can't be trusted. By these energies so much of what the capture frees goes to phonons that it would hardly give light, so its peak and width are only for information. In our tests in GaN, this method's emission peaks were 0.15 to 0.9 eV too low.", "That near the valence-band top, and at so high a charge, (+2/+1) may not lie in the gap at all, given the error of the correction for the cell's size. Not every starting structure settled in the search for a distortion that traps an electron at a charge of +2, so a lower state at a charge of +1 may have been missed.", "These further numbers aren't settled. At a charge of +1 the search for a trapped electron found one that is bound by 0.51 eV, but its level reached the gap's other edge, where this method can't follow it.", "The level (+2/+1) lies inside r²SCAN's own valence band, and would leave the gap if it moved with that edge to HSE06's. The level (+1/0) lies inside r²SCAN's own valence band, and would leave the gap if it moved with that edge to HSE06's. The charge +1 is stable by only 0.04 eV, which is within this method's error, so it may not be stable at all. Only the nearest neighbours are listed, so longer bonds may be left out.", "Another form of this crystal is 5 meV per atom lower, so this one may be unstable to a distortion that this supercell can't hold.", "The remaining notes are on the crystal's structure and ground state.", "In r²SCAN+rVV10, a gap as narrow as this crystal's is often half the real one, or less."], "on_the_method": {"known_error": "This sort of defect wasn't checked systematically, but donors' levels deeper than 0.1 eV were 0.4 eV from measured ones on average, and anion vacancies' 0.6 eV; formation energies were 0.5 eV off for Schottky and Frenkel pairs, nearly all in halides, and a like calculation of neutral oxygen vacancies was 0.8 eV off."}}, "run_times": {"this_property": ["Our DFT code, r²SCAN single point, 2 runs (8 atoms): 10 s (45 k-points) and 20 s (144 k-points) on 4 vCPUs.", "Our DFT code, r²SCAN single point with band energies (8 atoms, 90 k-points, bands at 111 k-points): 14 s on 16 vCPUs (AMD EPYC).", "Our DFT code, r²SCAN single point with band energies, 2 runs (8 atoms, 90 k-points, bands at 4 k-points): 15 to 18 s each on 4 vCPUs (AMD EPYC).", "Our DFT code, HSE06 single point (8 atoms, 54 k-points): 1.8 min on 16 vCPUs (AMD EPYC).", "Our DFT code, r²SCAN single point with band energies (8 atoms, 72 k-points, bands at 4 k-points): 15 s on 4 vCPUs (AMD EPYC).", "Our DFT code, r²SCAN DFPT permittivity and Born charges with their ground state (8 atoms, 45 k-points): 3.0 min on 16 vCPUs (AMD EPYC).", "Our DFT code, r²SCAN DFPT Γ-point phonons with their ground state (8 atoms, 45 k-points): 15 min on 16 vCPUs (AMD EPYC).", "pydefect, finite-size charge corrections, 37 runs: 2 to 5 s each on 4 vCPUs, summing to 94 s.", "Its runs, timed or not, include those on the perfect crystal, and any on an element, but not those behind its hull of competing phases."]}}